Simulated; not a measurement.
{"property": "capture of carriers at a defect's level", "host": "wurtzite GaN", "formula": "GaN", "space_group": "P6_3mc", "defect": "Ge on a site of N", "symbol": "Ge_N", "level": "(+1/0)", "series": ["Capture at the levels of Ge_N in wurtzite GaN", "Capture at the (+1/0) level of Ge_N in wurtzite GaN, alone and with a neighbouring defect", "Capture at the (+1/0) level of defects on a site of N in wurtzite GaN", "Capture at the (+1/0) level of Ge on an anion's site, in several hosts"], "method": "Every value is calculated by DFT, and not measured, in our plane-wave PAW DFT code. Each is under its method's name: the screened hybrid HSE06; DD-r²SCAN, which is r²SCAN with a share of 1/ε∞ = 0.184 of unscreened exact exchange; the middle-range hybrid HISS; or plain r²SCAN, whose gap is too narrow. The cell has 156 sites, on r²SCAN's lattice, with one mean-value k-point and smooth cutoffs centred on 480 eV (HSE06 and HISS) and 510 eV (DD-r²SCAN and r²SCAN). Each charge's start came from a search of many sites, shapes and spins in r²SCAN and HSE06. HSE06 relaxed those starts. To find two states that a downhill path joins, one charge's structure is then given the other charge and relaxed. Each method relaxed both states at those spins, and followed each along the line through the minima, with closed shells kept unpolarised. Lower electronic states were searched for at both minima's structures, and not at the other points. The points take a looser SCF tolerance than the default, which moved a test's energy by under 0.2 meV. Where the carrier leaves its orbital on the defect, the difference of the two curves is extended as a straight line. Levels have Kumagai and Oba's correction (Phys. Rev. B 89, 195205), and count from that method's own band edges. The ions beyond the cell are added, as a second vibration that a point charge displaces, to the relaxation energies, Huang–Rhys factors, light, barriers and cross-sections. Cross-sections follow Alkauskas, Yan and Van de Walle (Phys. Rev. B 90, 075202), on each method's anharmonic curves. All take HSE06's electron–phonon coupling with the bands within 26 meV of the edge, uncorrected for the cell's charge, and a point charge's Sommerfeld factor at HSE06's harmonic mean mass. That analysis is by our own code. There is no spin–orbit coupling, dispersion term, vibrational entropy or narrowing of the gap by vibrations.", "lab_check": {"result": "This kind missed most of the marks that were set before it was compared with measurements. Only its levels passed. The figures are HSE06's, mostly for Si, Ge and GaN, and no gate oxide or silicon nitride was checked.", "levels": "Passed in HSE06 and DD-r²SCAN, and missed in the other two. 55 of 57 were found, and missed by 0.13 eV on average (10% of the gap), and by up to 0.67. DD-r²SCAN's missed by 0.13, HISS's by 0.18 and r²SCAN's by 0.28. Differences within a host missed by 0.14 eV, which is 90% of their mean size, though those over 0.2 eV had the right sign in 93% of pairs. The only three in oxides (Ga₂O₃ and ZnO) were all about 0.4 eV too shallow (34 to 71% of their depth). HSE06's gaps of GaN and AlN are 8% too narrow, and the other hybrids' 5 to 16% too wide. Oxides' gaps may be further off.", "relaxation_energies": "Missed. 20 were too large by 0.17 eV on average (53% of the measured mean), as an offset and not a factor, and the other hybrids' were larger still. In GaN about 0.07 eV of that comes from how the measured ones are defined. Changes within a host were good to 28%, and those over 0.1 eV had the right sign in 96% of pairs. Ten phonon energies were 37% too low, largely as they leave out the ions beyond the cell.", "light": "Missed. All 16 energies were too low, by 0.45 eV on average (17%; DD-r²SCAN's missed by 12% and HISS's by 11%) and by up to 1.3 in ZnO, though changes over 0.2 eV within a host all had the right sign. Ten widths in GaN were within 11% on average, but their order was unreliable.", "cross_sections": "Missed badly. 30 of 44 got a value. The 16 that release under three times their relaxation energy were off by a median factor of 10, and by up to 10⁵. The other 14 were off by a median factor of about 6,000, and by up to 10¹⁰ or more, nearly all too low, as were all 7 at attractive centres.", "barriers": "Missed. The cross-sections' own had a value for only 11, which missed by 0.02 eV on average, or as much as their size. Of the 16 classical barriers on the curves, 8 were under 0.1 eV, and the rest were 0.12 to 2.3 eV. So a high barrier or a small cross-section here doesn't show that the real capture is slow."}, "known_error": "A random sample, of 69 levels of 25 defects, was repeated in HSE06 in a cell about twice as large, at one k-point. In gaps over 2 eV the levels moved by 0.3% of the gap on average, the relaxation energies by 1.5% of their mean and the barriers by 5% of theirs. In narrower gaps those were 1.3%, 7% and 27%, the last mostly in a few cases. Cross-sections typically moved under twofold, but at worst by over 10⁵ (in Ge). By the later, fuller set of those repeats, about one in nine distances between the minima, and one in seven Huang–Rhys factors, moved by 10% or more. Searching 26 crossings in all coordinates changed their barriers by about 20% of their mean, and lowered 5 by over 0.1 eV. In a small cell, VASP's HSE06 repeated 172 sums of the two relaxation energies to 0.3% of their mean in the wider gaps, and to 0.5% in the narrower. In one more it ended in another electronic state, and was 55% higher. A barrier that rests on an extended curve is rough. Searching 47 defects again, with three times the random moves, found a state that was over 0.1 eV lower at 5 of their 154 stable charges (3%), all in oxides.", "definitions": "Q is the mass-weighted distance along the straight line from the higher charge's minimum (x = 0) to the lower's (x = 1). A charge's relaxation energy is its energy at the other's structure above its own minimum. Its phonon energy is from the cell's curvature along Q about that minimum, and its Huang–Rhys factor counts the phonons in its relaxation. A barrier on the curves is the least classical energy at which the two states meet, with the carrier at its band's edge. Tunnelling or a crossing off the line can make a real activation energy far lower, and a repulsive centre's field adds to it. Marcus's is (released − λ)²/4λ, for the mean relaxation energy λ, where the two are within twofold. A capture is inverted if it releases more than the final charge's relaxation energy. Light's energies are vertical ones, between the level and that band's edge. They're given where they lie in the gap and both charges keep the carrier on the defect, and don't show that it glows. A width is at half height, for a Gaussian. It takes one vibration along the line for all those in the cell, and so is narrower than they would give wherever soft and stiff ones both take part. A cross-section is for direct capture by many phonons alone, into one final structure, and is the coefficient over √(3kT/m), with the density-of-states mass. It leaves out capture through excited or hydrogen-like states, other vibrations, Auger capture and light, so a real one can be far larger. The carrier is taken to be in its band, though many oxides trap holes by themselves. A host's atom between the sites, with an empty site beside it, has sometimes just swung aside by about 1 Å, with its bonds whole. A small v is a vacancy.", "notes_with_values_in_HSE06_unless_they_name_another_method": ["Some of these results are doubtful; see the notes after them."], "band_gap_eV": {"HSE06": 3.21, "DD-r²SCAN": 3.69, "HISS": 4.06, "r²SCAN": 2.36}, "level_above_valence_band_eV": {"HSE06": 1.33, "DD-r²SCAN": 1.53, "HISS": 1.63, "r²SCAN": 0.83}, "distance_between_the_minima_u½Å": {"HSE06": 1.63, "DD-r²SCAN": 1.62, "HISS": 1.68, "r²SCAN": 1.61}, "longest_move_of_an_atom_Å": {"HSE06": 0.1, "DD-r²SCAN": 0.1, "HISS": 0.09, "r²SCAN": 0.1}, "part_of_each_relaxation_energy_from_ions_beyond_the_cell_eV": 0.14, "states": [{"charge": 1, "net_spin_μB": 2, "structure_in_HSE06": "One Ge lies on a 4-fold site of N, with 4 Ga at 2.26 to 2.35 Å.", "relaxation_energy_eV": {"HSE06": 0.52, "DD-r²SCAN": 0.53, "HISS": 0.58, "r²SCAN": 0.45}, "phonon_energy_meV": {"HSE06": 34, "DD-r²SCAN": 35, "HISS": 35, "r²SCAN": 32}, "Huang_Rhys_factor": {"HSE06": 13.0, "DD-r²SCAN": 13.0, "HISS": 14.0, "r²SCAN": 11.0}}, {"charge": 0, "net_spin_μB": 1, "structure_in_HSE06": "One Ge lies on a 4-fold site of N, with 4 Ga at 2.24 to 2.33 Å.", "relaxation_energy_eV": {"HSE06": 0.56, "DD-r²SCAN": 0.57, "HISS": 0.63, "r²SCAN": 0.5}, "phonon_energy_meV": {"HSE06": 37, "DD-r²SCAN": 38, "HISS": 39, "r²SCAN": 34}, "Huang_Rhys_factor": {"HSE06": 13.0, "DD-r²SCAN": 13.0, "HISS": 14.0, "r²SCAN": 12.0}}], "electron_capture": {"reaction": "Ge_N(+1) + e⁻ → Ge_N(0)", "centre": "attractive", "energy_released_eV": {"HSE06": 1.88, "DD-r²SCAN": 2.16, "HISS": 2.43, "r²SCAN": 1.54}, "barrier_rests_on_an_extended_curve_in": "HSE06, DD-r²SCAN, HISS and r²SCAN", "Marcus's_barrier_eV": {"HSE06": 0.84, "DD-r²SCAN": 1.17, "HISS": 1.37, "r²SCAN": 0.59}, "emitted_light_eV": {"HSE06": 1.32, "DD-r²SCAN": 1.59, "HISS": 1.8, "r²SCAN": 1.04}, "its_width_at_0_K_eV": {"HSE06": 0.39, "DD-r²SCAN": 0.39, "r²SCAN": 0.37}, "absorbed_light_that_frees_the_carrier_eV": {"HSE06": 2.4, "DD-r²SCAN": 2.69, "HISS": 3.01, "r²SCAN": 1.99}, "doubts_on_the_cross_section": "In HSE06 the capture releases over three times its relaxation energy, where one vibration gives far too little, and other routes usually take over. The coupling along the line is very weak, as it is where symmetry forbids it, so other vibrations, or a band just past the edge, may carry the capture. With the coupling at Ge_N(+1) instead, HSE06 gives under 1e-24 cm². An attractive centre often captures much faster through its hydrogen-like states.", "direct_multiphonon_cross_section_at_300_K_cm²": {"HSE06": 3e-23, "DD-r²SCAN": "under 1e-24", "HISS": "under 1e-24", "r²SCAN": 2.7e-21}, "in_HSE06": {"coupling_eV_per_u½Å": 0.0015, "coupling_taken_at": "Ge_N(0)", "Sommerfeld_factor_at_300_K": 7.4, "coefficient_at_300_K_cm³_per_s": 7.9e-16, "cross_section_cm²": {"150 K": 6.8e-24, "450 K": 2e-22}, "its_activation_energy_near_300_K_eV": 0.1}}, "hole_capture": {"reaction": "Ge_N(0) + h⁺ → Ge_N(+1)", "centre": "neutral", "energy_released_eV": {"HSE06": 1.33, "DD-r²SCAN": 1.53, "HISS": 1.63, "r²SCAN": 0.83}, "barrier_rests_on_an_extended_curve_in": "HSE06, DD-r²SCAN, HISS and r²SCAN", "Marcus's_barrier_eV": {"HSE06": 0.29, "DD-r²SCAN": 0.44, "HISS": 0.44, "r²SCAN": 0.06}, "emitted_light_eV": {"HSE06": 0.81, "DD-r²SCAN": 1.0, "HISS": 1.05, "r²SCAN": 0.37}, "its_width_at_0_K_eV": {"HSE06": 0.38, "DD-r²SCAN": 0.38, "HISS": 0.39}, "absorbed_light_that_frees_the_carrier_eV": {"HSE06": 1.89, "DD-r²SCAN": 2.1, "HISS": 2.26, "r²SCAN": 1.32}, "direct_multiphonon_cross_section_at_300_K_cm²": {"HSE06": 1.3e-17, "DD-r²SCAN": 6.5e-19, "HISS": 5e-19, "r²SCAN": 1.6e-15}, "its_range_among_the_hybrids_in_decades": 1.4, "in_HSE06": {"coupling_eV_per_u½Å": 0.032, "coupling_taken_at": "Ge_N(+1)", "Sommerfeld_factor_at_300_K": 1.0, "coefficient_at_300_K_cm³_per_s": 1.3e-10, "cross_section_cm²": {"150 K": 7e-18, "450 K": 3.2e-17}, "its_activation_energy_near_300_K_eV": 0.04}}, "agreement_between_methods": {"the_level_lies": {"in the gap's lower half": "HSE06, DD-r²SCAN, HISS and r²SCAN"}, "the_lower_barrier_on_the_curves_is": {"the hole's": "HSE06, DD-r²SCAN, HISS and r²SCAN"}, "the_electron's_capture_is": {"inverted": "HSE06, DD-r²SCAN, HISS and r²SCAN"}, "the_hole's_capture_is": {"inverted": "HSE06, DD-r²SCAN, HISS and r²SCAN"}, "range_of_λ_among_the_hybrids_as_percent_of_its_mean": 11}, "atoms_in_HSE06": {"orbital_that_takes_the_carrier": "By Löwdin's projections at x = 0.5 and one k-point, which can make like atoms differ, it has 42% on Ge1 (mostly p), 9% on Ga3 (mostly p), 8% on Ga4 (mostly p), 7% on N3 (mostly p) and 7% on N1 (mostly p), and 5% on the half of the atoms that is furthest from the defect.", "bonds_and_near_distances_that_change_most_Å_from_+1_to_0": ["Ga3–Ge1 2.352 → 2.250", "Ga4–Ge1 2.354 → 2.257", "Ga4–N4 1.915 → 1.960", "Ga6–N3 1.956 → 1.912", "Ga3–N2 1.917 → 1.960", "N1–Ga5 1.955 → 1.912"], "columns": "atom | place at x = 0, in Å from the defect's middle | move to x = 1, in Å | moments at x = 0 and 1, in μB | Bader charges likewise", "nearest_atoms": ["Ge1 | 0.00 0.00 0.00 | -0.03 -0.02 0.04 | 0.73 0.35 | -0.49 -0.69", "Ga1 | -0.01 0.00 -2.26 | 0.00 0.00 0.06 | 0.03 0.01 | 1.42 1.38", "Ga2 | 1.88 1.08 0.91 | -0.03 -0.01 -0.02 | 0.14 0.15 | 1.44 1.43", "Ga3 | 0.00 -2.17 0.91 | 0.05 0.06 -0.05 | 0.14 0.04 | 1.44 1.36", "Ga4 | -1.89 1.08 0.90 | 0.08 0.03 -0.04 | 0.15 0.05 | 1.44 1.36", "N1 | -1.62 2.80 0.09 | -0.04 0.07 0.00 | 0.07 0.00 | -1.66 -1.68", "N2 | -1.62 -2.80 0.09 | 0.01 -0.02 0.01 | 0.07 0.04 | -1.65 -1.67", "N3 | 1.61 -2.81 0.09 | 0.04 -0.07 0.00 | 0.07 0.00 | -1.66 -1.68", "N4 | -3.24 0.00 0.09 | 0.00 0.02 0.01 | 0.07 0.05 | -1.65 -1.67", "Ga5 | -3.22 3.72 0.73 | -0.02 0.02 0.00 | 0.01 0.00 | 1.68 1.69", "Ga6 | 1.62 -4.66 0.73 | 0.01 -0.02 0.00 | 0.01 0.00 | 1.68 1.69"]}, "curves_in_HSE06": {"columns": "x | Q in u½Å | the cell's energy in eV above its own minimum, of Ge_N(+1) | of Ge_N(0). Brackets mark a point that the curve leaves out, as one charge's electrons are changing their state there or before it, and a dash one that wasn't obtained.", "points": ["-2.79 | -4.54 | 2.581 | –", "-2.01 | -3.27 | 1.387 | –", "-1.29 | -2.11 | 0.591 | –", "-0.61 | -1.00 | 0.136 | (0.845)", "0.00 | 0.00 | 0.000 | 0.417", "0.25 | 0.41 | 0.023 | 0.238", "0.50 | 0.81 | 0.093 | 0.107", "0.75 | 1.22 | 0.211 | 0.027", "1.00 | 1.63 | 0.377 | 0.000", "1.57 | 2.56 | (0.777) | 0.145", "2.16 | 3.52 | – | 0.606", "2.75 | 4.48 | – | 1.405", "3.37 | 5.49 | – | 2.602"]}, "host_crystal": {"primitive_cell_Å": ["3.1839 0.0000 0.0000", "-1.5920 2.7574 0.0000", "0.0000 0.0000 5.1846"], "supercell_matrix": [[3, -1, 1], [-2, -3, 2], [1, -2, -2]], "nearest_image_Å": 12.6, "means_over_directions_in_r²SCAN": {"optical_permittivity": 5.43, "static_permittivity": 9.95, "mean_longitudinal_optical_phonon_meV": 91}, "masses_of_one_band_and_valley_in_HSE06": {"electron": {"density_of_states": 0.2, "harmonic_mean": 0.2}, "hole": {"density_of_states": 1.4, "harmonic_mean": 0.51}}}, "notes_on_the_results": {"notes_with_values_in_HSE06_unless_they_name_another_method": ["In HISS the carrier changes its orbital on the defect between the minima. The curves keep to one orbital, so barriers beyond that change are less sure."]}, "run_times": ["HSE06 relaxation and search for lower electronic states in our DFT code, 3 runs (156 atoms): 25 to 58 s each on one H100.", "HSE06 in our DFT code: both charges' relaxations, the points of both curves, and the searches for lower electronic states (156 atoms): 234 s on one H100.", "HSE06 relaxation of the perfect supercell, and band edges in the primitive cell, in our DFT code (156 atoms): 19 s on one H200.", "HSE06 electron–phonon couplings with the band edges in our DFT code (156 atoms): 165 s on one H100.", "DD-r²SCAN in our DFT code: both charges' relaxations, the points of both curves, and the searches for lower electronic states (156 atoms): 294 s on one H100.", "DD-r²SCAN relaxation of the perfect supercell, and band edges in the primitive cell, in our DFT code (156 atoms): 17 s on one H200.", "HISS in our DFT code: both charges' relaxations, the points of both curves, and the searches for lower electronic states (156 atoms): 315 s on one H100.", "HISS relaxation of the perfect supercell, and band edges in the primitive cell, in our DFT code (156 atoms): 28 s on one H200.", "r²SCAN in our DFT code: both charges' relaxations, the points of both curves, and the searches for lower electronic states (156 atoms): 1,147 s on 32 vCPUs (Intel Xeon).", "r²SCAN relaxation of the perfect supercell, and band edges in the primitive cell, in our DFT code (156 atoms): 12 s on one H200."]}